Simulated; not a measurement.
{"formula": "LuOAt", "space_group": "P4/nmm", "property": "effective masses", "method": {"name": "r²SCAN+rVV10 without spin–orbit coupling or phonons, as the bare bands' conductivity masses, averaged over each edge's carriers at 300 K", "program": "The DFT code and BoltzTraP2 26.3.1", "known_error": "Without spin–orbit coupling, masses in compounds of Tl, Pb, Bi, Po or At can be far off, and in our tests on two lead chalcogenides were about four times the measured ones or more."}, "notes": ["A carrier's mass is the harmonic mean over directions.", "The distance to the next band is the least at one k-point, among the states within 0.1 eV of the edge.", "Spin–orbit coupling on its heavy atoms can change the masses markedly.", "r²SCAN puts lutetium's filled 4f level too high, so it may form the valence top here or mix into it, where a real crystal's doesn't.", "Coordinates of k are in the reciprocal axes of the conventional cell.", "The remaining notes are on the crystal's structure and ground state.", "Nearly all the compounds of At from which the hull is built are copies of like elements' compounds, so a missing competing phase is likelier than usual.", "Spin–orbit coupling, left out unless a result names it, is strong in At. In our r²SCAN tests it raised four astatides' formation energies by 0.2 eV per At atom, lowered KAtF₄'s by as much, and narrowed the astatides' gaps by up to 0.9 eV.", "The gap in r²SCAN+rVV10 is typically 20 to 30% too narrow, by our tests.", "With spin–orbit coupling a gap in r²SCAN+rVV10 is usually too narrow, so it needn't be nearer the real one than the gap without."], "caution": "Some of these results are doubtful; see the notes after them.", "structure": {"origin_choice": 2, "cell": {"a": 3.887, "c": 9.427}, "sites": [["Lu", "2c", 0.25, 0.25, 0.1103], ["O", "2a", 0.75, 0.25, 0], ["At", "2c", 0.25, 0.25, 0.6788]], "relaxed_in": "r²SCAN+rVV10", "starting_structure": "a guess, made by putting other elements into another crystal's structure, with its cell estimated from like compounds, by learned potentials and a fit to DFT's volumes"}, "values": {"electron_mass_mₑ": 1.6, "electron_masses_by_direction_mₑ": {"in the ab plane": 1.3, "along c": 2.8}, "electron_density_of_states_mass_mₑ": 3.0, "effective_density_of_conduction_states_at_300_K_per_cm3": 1.3e+20, "conduction_bottom_at": "M", "distance_to_the_next_conduction_band_eV": 0.0, "hole_mass_mₑ": 0.51, "hole_masses_by_direction_mₑ": {"in the ab plane": 0.35, "along c": 7.0}, "hole_density_of_states_mass_mₑ": 3.2, "effective_density_of_valence_states_at_300_K_per_cm3": 1.5e+20, "valence_top_at": "near k = (0.41, 0, 0)", "distance_to_the_next_valence_band_eV": 0.0}, "ground_state": {"method": "r²SCAN+rVV10", "program": "dft", "energy_above_hull_meV_per_atom": 0, "magnetic_order": "none"}, "notes_on_the_results": {"notes": ["Two bands meet at the conduction bottom, to within 5 meV.", "HSE06 puts the conduction bottom near k = (0, 0, 0.11), so the electrons' masses may differ from these.", "With spin–orbit coupling the valence top is at Γ, so the holes' masses may differ from these."]}, "run_times": {"this_property": ["r²SCAN+rVV10 single point with band energies, 2 runs (6 atoms, 72 k-points): 16 s (bands at 1 k-point) and 26 s (bands at 50 k-points) on 4 vCPUs (Intel Xeon).", "r²SCAN+rVV10 single point with band energies, 5 runs (6 atoms, 72 k-points): from 12 s (bands at 250 k-points) to 19 s (bands at 320 k-points) on 16 vCPUs (Intel Xeon), summing to 78 s.", "BoltzTraP2, band interpolation and Boltzmann transport (6 atoms, 4 bands, 713 irreducible k-points): 21 s on 4 vCPUs (AMD EPYC).", "Together these used 25 vCPU-minutes."]}}